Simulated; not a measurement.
{"formula": "Ta2FeCo", "space_group": "Amm2", "property": "plasma frequency and Fermi velocity", "method": {"name": "r²SCAN", "program": "The DFT code and BoltzTraP2 26.3.1", "known_error": "In our tests on 28 metals, its plasma frequencies missed the measured ones by 13% in the median and were mostly too high, most of all in the magnets Fe and FeSn, at 1.7 and 2.6 times the measured."}, "notes": ["BoltzTraP2 interpolated the bands from 564 irreducible k-points. The sums over the Fermi surface are at 300 K, without spin–orbit coupling. The plasma frequency is Drude's, unscreened. All electrons are taken to have one mean free path λ, which isn't calculated. Correlations that make electrons heavier are left out.", "These are the figures of the magnetic order that is given, and can change much with that order.", "The remaining notes are on the crystal's structure and ground state.", "r²SCAN puts the magnetic metals Cr, Fe and Co too low in energy beside many of their compounds, so one that has been made can seem unstable, most of all where that element is among its competing phases.", "r²SCAN can give a metal moments that are too large, or that the real one lacks, and can choose the wrong order."], "values": {"plasma_frequency_eV": 4.09, "rms_fermi_velocity_1e5_m_per_s": 3.65, "resistivity_times_mean_free_path_1e-16_ohm_m2": 11.9, "lowest_plasma_frequency_eV": 2.89, "highest_plasma_frequency_eV": 4.97, "resistivity_times_mean_free_path_along_best_axis_1e-16_ohm_m2": 8.08, "resistivity_times_mean_free_path_along_worst_axis_1e-16_ohm_m2": 21.6, "spin_polarisation_of_current_percent": -14}, "structure": {"cell": {"a": 3.998, "b": 2.983, "c": 9.481}, "sites": [["Ta", "2a", 0, 0, 0], ["Ta", "2b", 0.5, 0, 0.2834], ["Fe", "2a", 0, 0, 0.7331], ["Co", "2b", 0.5, 0, 0.5528]], "relaxed_in": "r²SCAN", "starting_structure": "a calculated one from the Alexandria database"}, "ground_state": {"method": "r²SCAN", "program": "dft", "energy_above_hull_meV_per_atom": 149, "magnetic_order": "ferrimagnetic", "kind_of_order_is_decided_in_this_method": false}, "notes_on_the_results": {"notes": ["The plasma frequency is 4.97 eV along b, 4.15 along a and 2.89 along c, with a root mean square of 4.09.", "The resistivity times λ is 8.08 × 10⁻¹⁶ Ω m² along b, 12.2 along a and 21.6 along c, with a harmonic mean of 11.9.", "The mean plasma frequency is 2.68 eV for the majority spin and 3.10 eV for the minority spin, which add in squares. In these sums the two spins have 0.35 and 0.33 states per eV and atom, with root-mean-square velocities of 3.33 and 3.96 × 10⁵ m/s. With one relaxation time, the current's spin polarisation is 14%, in favour of the minority spin."]}, "run_times": {"this_property": ["r²SCAN single point with band energies, 3 runs (4 atoms, 3,600 k-points, spin-polarised): from 18 s (bands at 228 k-points) to 32 s (bands at 320 k-points) on 16 vCPUs (AMD EPYC), summing to 77 s.", "BoltzTraP2, band interpolation and Boltzmann transport, 2 runs (4 atoms, 8 bands): 10 s (228 irreducible k-points) and 10 s (564 irreducible k-points) on 4 vCPUs (AMD EPYC).", "Together these used 22 vCPU-minutes."]}}